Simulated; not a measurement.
{"formula": "SrCaSiS4", "space_group": "Ama2", "property": "Bader charges", "method": {"name": "r²SCAN, with Bader's analysis of the density", "program": "our DFT code", "known_error": "In our tests on over 100 crystals, our DFT code's and VASP's mean charges of an element differed by 0.01 e in the median, and by about 0.3 e at most, in perchlorates, where our DFT code's match a calculation with all the electrons."}, "notes": ["A Bader charge is not an oxidation state: in a salt it's usually smaller, and in an alloy it also counts how the atoms share the space.", "Our own script averages the atoms' charges, and gives any maximum of the density on a bond between two like atoms of a non-metal or metalloid to those atoms.", "The remaining notes are on the crystal's structure and ground state.", "The gap in r²SCAN is typically 20 to 30% too narrow, by our tests."], "values": {"mean_charges_e": {"Sr": 1.56, "Ca": 1.55, "Si": 2.69, "S": -1.45}, "mean_basin_volumes_Å3": {"Sr": 18.9, "Ca": 14.8, "Si": 5.6, "S": 32.8}}, "structure": {"cell": {"a": 10.004, "b": 10.08, "c": 6.77}, "sites": [["Sr", "4a", 0, 0, 0], ["Ca", "4b", 0.25, 0.1879, 0.4531], ["Si", "4b", 0.25, 0.2774, 0.9777], ["S", "4b", 0.25, 0.093, 0.8228], ["S", "4b", 0.25, 0.4286, 0.7569], ["S", "8c", 0.0762, 0.2809, 0.1603]], "relaxed_in": "r²SCAN", "starting_structure": "a calculated one, made by putting other elements into a structure from the Materials Project or the Crystallography Open Database and relaxing it with the learned potential PET-OMat"}, "ground_state": {"method": "r²SCAN", "program": "our DFT code", "energy_above_hull_meV_per_atom": 25, "magnetic_order": "none"}, "run_times": {"this_property": ["Our DFT code, r²SCAN single point with Bader charges (14 atoms, 108 k-points): 31 s on 4 vCPUs (AMD EPYC)."]}}